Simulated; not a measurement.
{"fragment": "I", "formula": "I", "covered_by": "I*, 7 in the cell, or 6.0 a nm²", "face": "NiSi(111)", "about": "Part of a network of reactions for the thermal atomic layer deposition of NiSi on itself. The slab was cut from the crystal at rev-vdW-DF2's lattice (a = 5.156, b = 3.364, c = 5.600 Å), and is 8.2 Å thick, with its lowest 57% of atoms held and Ni and Si outermost. In rev-vdW-DF2 it had the lowest surface energy, by only 1 to 3%, of 39 endings of 9 low-index faces that aren't polar, each in its smallest cell, at chemical potentials midway between those of the film's equilibria with its two neighbouring solids. In rev-vdW-DF2's tests of this slab with Cl, CO and an adatom, a finer k-mesh than the energies' moved an energy of adsorption by up to 0.01 eV (0.8%), a wider cell (where the site was the same) by 0.009 eV (0.7%), and more held layers by 0.03 eV (2.3%), where the percentages are of those energies' mean size.", "method": "Plane-wave PAW DFT in our DFT code. rev-vdW-DF2 made the structures and vibrations, from starts that learned potentials proposed, and r²SCAN+rVV10, optB88-vdW and RPBE are single points on those structures. optB88-vdW is close kin to rev-vdW-DF2, so their agreement shows little. RPBE has no dispersion, so it binds large fragments too weakly, to the slab and to each other. A star marks what is adsorbed. Energies are electronic, with no zero-point energy unless they say so. PET-MAD ran with D3 dispersion. The slab is Ni42Si48, with its lowest 51 atoms held, in a cell of 1.16 nm² by 25 Å, with a dipole correction. Its k-mesh is 2×2 shifted for structures and 3×3 shifted for energies, which are extrapolated from a Gaussian smearing of 0.2 eV. Each energy had a search for lower electronic states. rev-vdW-DF2's also tested for a magnet, and the other methods have spin only where it found one. In a bond or a structure the slab's atoms are marked (s) and the layer's (l), and z is from the slab's highest atom under the layer alone. Atoms count as bonded within 1.22 times the sum of their covalent radii plus 0.1 Å, and hollows of different stacking aren't told apart. Wavenumbers are with the slab held still, so by the reduced mass the stretch of a bond to one of its atoms is too low, by up to about half where that atom is much the lighter. The layer is held still too, so the stretch of a heavy atom's bond to one of its light atoms can be several times too low. The layer's copies are spectators, and whatever the equation names is added to them. Every structure has that same count, which stay whole on the slab but are arranged anew, and its energy is taken against the layer alone, as its own search arranged it, which needn't be the lowest way. What is added can squeeze the spectators into the rest of a small cell, which can cost more than on a wide face at this coverage. Only a metal atom that is added, bare or in a complex, may bond to spectators, and not if one of its ligands is their like. Any other bond to one counts as another species, and so as another step. Whether such a layer would form, or last at a process's temperature, isn't tested here.", "the_layer_alone_in_rev-vdW-DF2": {"copies_by_their_bonds": {"I to 1 Ni and 1 Si": 3, "I to 1 Si": 3, "I to 2 Si": 1}}, "known_errors": ["Against 9 binding energies of H, O and small molecules on Ru, Rh and Ir, derived from measurements, the mean absolute error was 0.33 eV (29% of the mean size) in rev-vdW-DF2, 0.49 (43%) in r²SCAN+rVV10, 0.33 (29%) in optB88-vdW and 0.29 (25%) in RPBE. In rev-vdW-DF2, all of them were too strong. RPBE's error is mostly that of NH₃ and two alkanes, which it binds too weakly or not at all. In rev-vdW-DF2, 7 differences between them of over 0.2 eV (0.61 on average) were 25% off, and 100% had the right sign. So rev-vdW-DF2 missed our pass mark (0.2 eV and 25%, with differences under 50% off and 85% right in sign). Trends between faces are barely tested. No measured case had a halogen, a precursor or a large ligand, or was on Mo or a compound.", "That check is of clean faces. Among spectators only two values were checked, water's binding among O on Ru and CO's barrier to burning among O on Rh (with 0.44 of a layer, against the measured 0.5), and the mean absolute error was 0.18 eV (20% of the mean size) in rev-vdW-DF2, 0.33 (37%) in r²SCAN+rVV10, 0.18 (21%) in optB88-vdW and 0.27 (30%) in RPBE. These are too few for a pass.", "A lower arrangement may exist. A fragment that is no step's reactant has seldom had such a start.", "Of 161 random states and tops on covered faces, a search twice as long from another seed found one lower by over 0.1 eV for 29 (18%), by 1.12 eV at most, and only a higher one for 25. It found one for 1 of the 2 that had none.", "In 14 random cases with no spin in the narrower cells, VASP's r²SCAN+rVV10 gave the saddles' heights over their two ends within 0.008 eV of this program's on average (1.0% of their mean size), and 0.04 eV at worst."], "search": "The learned potential PET-MAD relaxed 62 starts, and then 32 changes to the lowest. Some were set aside, as it bonded to a spectator (6 starts). Another learned potential relaxed the lowest again. DFT relaxed 6 of the proposed structures.", "reaction": "I(g) → I*", "its_energy_eV": {"covered": {"rev-vdW-DF2": -1.56, "r²SCAN+rVV10": -1.59, "optB88-vdW": -1.47, "RPBE": -0.68, "range": "0.91 eV, 69% of their mean size (0.12 eV without RPBE)", "signs": "agree"}, "clean": {"rev-vdW-DF2": -2.8, "r²SCAN+rVV10": -2.91, "optB88-vdW": -2.8, "RPBE": -2.33}}, "rise_from_the_clean_face_eV": {"rev-vdW-DF2": 1.24, "r²SCAN+rVV10": 1.33, "optB88-vdW": 1.33, "RPBE": 1.65, "range": "0.41 eV, 30% of their mean size (0.09 eV without RPBE)", "signs": "agree"}, "in_rev-vdW-DF2": {"bonded": "I to 1 Ni and 1 Si", "bonded_on_the_clean_face": "I to 1 Si", "bonds_to_the_slab_Å": {"I1–Si(s)": [2.61], "I1–Ni(s)": [2.68]}, "bader_charge_e": -0.28, "work_function_eV": {"the_layer_alone": 4.83, "with_it": 4.84}, "wavenumbers_cm-1": "44 65 120", "to_the_nearest_spectators_Å": ["I1–I(l) 3.85", "I1–I(l) 3.90", "I1–I(l) 4.26"], "structure_Å": "I1 0.00 0.00 2.01; Si(s) 0.42 -1.15 -0.30; Ni(s) -0.91 0.84 -0.37; I(l) -2.03 3.25 2.41; I(l) 3.80 0.75 2.45; I(l) 3.16 -2.84 2.08"}, "notes_on_the_results": {"doubts": ["I*, with the layer, moves an atom of the slab by about 0.8 Å, so it doesn't simply lie on the face as that was cut."]}, "run_times": ["a search for a fragment's layers with the learned potential PET-MAD (102 atoms): 2,554 s on 16 vCPUs (AMD EPYC).", "anneals by molecular dynamics, and relaxations with a learned potential, and not DFT, 2 runs (97 to 98 atoms): 63 to 67 s each on one shared H100.", "relaxations with a learned potential, and not DFT, 3 runs (97 to 98 atoms): 1 to 2 s each on one shared H100.", "rev-vdW-DF2 relaxation of a slab in our DFT code, 15 runs (97 to 98 atoms): 35 to 370 s each on 16 vCPUs (AMD EPYC, Intel Xeon).", "rev-vdW-DF2 single point on a slab in our DFT code, with a search for lower electronic states, 5 runs (97 to 98 atoms): 60 to 1,373 s each on 16 vCPUs (AMD EPYC, Intel Xeon).", "a search for a fragment's poses with the learned potential PET-MAD (91 atoms): 94 s on 16 vCPUs (AMD EPYC).", "a search for a fragment's poses among spectators with the learned potential PET-MAD (98 atoms): 377 s on 16 vCPUs (Intel Xeon).", "r²SCAN+rVV10 single point on a slab in our DFT code, with a search for lower electronic states, 2 runs (97 to 98 atoms): 196 to 267 s each on 16 vCPUs (AMD EPYC).", "optB88-vdW single point on a slab in our DFT code, with a search for lower electronic states, 2 runs (97 to 98 atoms): 53 to 104 s each on 16 vCPUs (AMD EPYC, Intel Xeon).", "RPBE single point on a slab in our DFT code, with a search for lower electronic states, 2 runs (97 to 98 atoms): 44 to 56 s each on 16 vCPUs (AMD EPYC).", "rev-vdW-DF2 force constants of an adsorbate by finite differences in our DFT code (98 atoms): 85 s on 16 vCPUs (AMD EPYC)."]}